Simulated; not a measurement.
{"formula": "PrNpO2I2", "space_group": "P4mm", "property": "effective masses", "method": {"name": "r²SCAN+rVV10 without spin–orbit coupling or phonons, as the bare bands' conductivity masses, averaged over each edge's carriers at 300 K", "program": "Our DFT code and BoltzTraP2 26.3.1"}, "notes": ["A carrier's mass is the harmonic mean over directions.", "The distance to the next band is the least at one k-point, among the states within 0.1 eV of the edge.", "The masses are averaged over magnetic domains.", "Real 4f levels, which are left out, can lie within the gap, and then take the place of a band edge.", "The moments are held in their order, which a real crystal may have lost at 300 K. Another order, even of nearly the same energy, can halve or double a heavy mass.", "Values are capped at 50 mₑ. A heavier mass is only rough, and the interpolation's noise can make it far too light.", "In reality an actinide's 5f bands are much changed by spin–orbit coupling and by correlation, which are left out, so the figures for any edge that is made of them are only a rough guide.", "The remaining notes are on the crystal's structure and ground state.", "Pr is calculated as trivalent, with its 4f electrons held in the core, so their moment and levels are left out. Its PAW file is pslibrary's, regenerated with an added f projector that was set by agreement with VASP.", "Pr's filled 4f level can really lie above the anions' bands, and narrow the gap greatly.", "A partly filled 5f shell has several states in r²SCAN, and a calculation can end in one that is up to 0.1 eV per atom above the lowest, with another gap and another ranking of the magnetic orders.", "The ground state's moments on neptunium are the spins alone, without the orbital moments that spin–orbit coupling brings. The real moments on neptunium, and their order, may be quite different, or they may vanish.", "r²SCAN puts the filled 5f levels of neptunium too high and the empty ones too low, so the real gap may be much wider than r²SCAN's, as it was by 1.5 to 2 eV in our tests of three dioxides.", "r²SCAN+rVV10 can choose the wrong magnetic order, or give one to a crystal that really has none."], "caution": "Some of these results are doubtful; see the notes after them.", "values": {"electron_mass_mₑ": 10, "electron_masses_by_direction_mₑ": {"in the ab plane": 8.0, "along c": 22}, "electron_density_of_states_mass_mₑ": 7.4, "effective_density_of_conduction_states_at_300_K_per_cm3": 5.1e+20, "distance_to_the_next_conduction_band_of_its_spin_eV": 0.01, "hole_mass_mₑ": 24, "hole_masses_by_direction_mₑ": {"in the ab plane": 17, "along c": "over 50"}, "hole_density_of_states_mass_mₑ": 18, "effective_density_of_valence_states_at_300_K_per_cm3": 2e+21, "distance_to_the_next_valence_band_of_its_spin_eV": 0.0}, "structure": {"cell": {"a": 4.07, "c": 9.168}, "sites": [["Pr", "1a", 0, 0, 0], ["Np", "1b", 0.5, 0.5, 0.2616], ["O", "2c", 0.5, 0, 0.1313], ["I", "1a", 0, 0, 0.4579], ["I", "1b", 0.5, 0.5, 0.7957]], "relaxed_in": "r²SCAN+rVV10", "starting_structure": "a calculated one from the Open Quantum Materials Database"}, "ground_state": {"method": "r²SCAN+rVV10", "program": "our DFT code", "energy_above_hull_meV_per_atom": 28, "magnetic_order_without_4f_moments": "antiferromagnetic"}, "notes_on_the_results": {"notes": ["Holes: 16.6 mₑ in the ab plane and 320 along c, with a harmonic mean of 24.3. Their density-of-states mass, with all bands and valleys, is 18.3 mₑ. At the edge's own wavevector, the next band of its spin lies 0.13 eV lower. Among the states within 0.1 eV of the edge, that vertical distance falls to zero.", "The gap of these bands, 1.37 eV, is well under HSE06's, 3.00, so their edges may be other states than the real ones, or have other shapes.", "The magnetic cell is twice as large as the crystal's primitive cell. That folds the bands, so the next band can be the same one, brought from another wavevector."], "on_the_method": {"known_error": "We have no test on magnets or on bands as narrow as its electrons' and holes', whose masses depend strongly on the functional, and whose real carriers often hop as small polarons."}}, "run_times": {"this_property": ["Our DFT code, r²SCAN+rVV10 single point with band energies, 6 runs (12 atoms, 147 k-points, spin-polarised): from 50 s (bands at 1 k-point) to 5.0 min (bands at 320 k-points) on 16 vCPUs (Intel Xeon), summing to 16 min.", "BoltzTraP2, band interpolation and Boltzmann transport (12 atoms, 14 bands, 195 irreducible k-points): 5 s on 4 vCPUs (Intel Xeon).", "Together these used 4.3 vCPU-hours."]}}